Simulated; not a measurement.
{"material": "GaN with Sr on 16.7% of the cation sites and Ge on 16.7% of the cation sites, stress-free", "wanted": "its permittivity, stiffness and piezoelectric constants", "series": ["GaN with 8 X on cation sites and 8 Ge on cation sites, in a cell of 48 formula units, stress-free: the element X changes", "GaN with 8 Sr on cation sites and 8 X on cation sites, in a cell of 48 formula units, stress-free: the element X changes", "GaN with n Sr on cation sites and n Ge on cation sites, in a cell of 48 formula units, stress-free: the number n changes"], "method": "Plane-wave PAW DFT in our DFT code, at 0 K, in a neutral periodic cell of 48 formula units, Ga32Sr8Ge8N48, with a smooth cutoff centred at 570 eV (510 in HSE06). Structures were searched with the learned potential PET-MAD, and relaxed on the forces of r²SCAN+rVV10. The cations are in one fixed quasi-random arrangement. The cell's a and c are relaxed, and it keeps its hexagonal shape. Values in r²SCAN, PBEsol, LDA and HSE06 are each relaxed again in that functional, on its own lattice. Gaps are between the last filled and the first empty level on four k-points that include Γ, after a search for lower electronic states. Optical permittivities and Born charges are by perturbation theory, on k-points that our DFT code refines. The ions' harmonic response, the stiffness and the Berry phases are by finite differences on a shifted 2×2×2 k-mesh, and in HSE06 on those four points.", "definitions": "Permittivities are relative and at fixed strain, stiffnesses are at fixed field, and piezoelectric constants are the proper ones. All are those of one domain, with no part from moving walls, hopping defects or a change of phase. Axis 3 is c, from a cation to the anion that it bonds along c, and the tensors are averaged about it. d33f = e33/C33 and e31f = e31 − e33·C13/C33 are a clamped film's, kt² = e33²/(e33² + ε₀·ε33·C33), and the sound speed is the longitudinal one at open circuit. The effective polar frequency is that at which one vibration with all the Born charges' strength would give the ions' part of the permittivity. The shifts are means along axis 3, for a field or a strain along it, and linearity is tested only there. Coordinations are Hoppe's effective ones.", "known_errors": ["Mean errors of r²SCAN+rVV10 against measurements at room temperature, with marks that were set beforehand: undoped wurtzites' stiffness, 5% on 15 values (mark 10%); undoped wurtzites' piezoelectric constants, 17% on 6 values (mark 20%); undoped wurtzites' static permittivity, 8% on 5 values (mark 15%); d33 in wurtzite alloys other than AlScN, 57% on 4 values (mark 30%), which misses; their gain in d33, 37% on 6 changes with doping (mark 50%); wurtzites' optical permittivity, 12% on 11 values (mark 10%) and 37% on 5 changes with doping (mark 50%), which misses.", "For GaN alone, the sizes were off by these amounts: static permittivity +0 to +1% (2 values); stiffness −2 to +5% (5 values); optical permittivity +1% (1 value).", "Most alloys' measured values are films' or resonators', and laboratories differ by up to about half, so that error may not all be the method's. Strained films, GaN's piezoelectric constants and hosts other than AlN, GaN and ZnO weren't checked against measurements.", "Against denser k-meshes, in three alloys, the semilocal permittivities, stiffnesses and e33 moved by 0.2% at most, and the shears' e by under 2%.", "In 8 polar cells VASP, along our DFT code's patterns of shifts, differed on average by 12.6% in the ions' part of ε33, 1.2% in e33 and 0.3% in C33.", "In 12 nitride alloys, the standard deviation between two or three quasi-random arrangements was 0 to 8% in e33, 1 to 12% in d33f and 0 to 5% in ε33."], "doubts": ["Some of these results are doubtful; see the notes after them."], "phases": {"wurtzite": {"static_permittivity_33": {"r²SCAN+rVV10": 16.17, "PBEsol": 15.75, "LDA": 13.83}, "static_permittivity_11": {"r²SCAN+rVV10": 11.57, "PBEsol": 12.43, "LDA": 11.94}, "optical_permittivity_33": {"r²SCAN+rVV10": 6.01, "PBEsol": 6.72, "LDA": 6.48}, "optical_permittivity_11": {"r²SCAN+rVV10": 5.93, "PBEsol": 6.61, "LDA": 6.38}, "e33_C_per_m2": {"r²SCAN+rVV10": -0.79, "PBEsol": -0.19, "LDA": 0.37}, "e31_C_per_m2": {"r²SCAN+rVV10": -0.58, "PBEsol": -0.49, "LDA": -0.45}, "e15_C_per_m2": {"r²SCAN+rVV10": -0.32, "PBEsol": -0.3, "LDA": -0.33}, "d33_pm_per_V": {"r²SCAN+rVV10": -3.0, "PBEsol": 0.2, "LDA": 2.7}, "d31_pm_per_V": {"r²SCAN+rVV10": -1.0, "PBEsol": -1.5, "LDA": -1.9}, "d15_pm_per_V": {"r²SCAN+rVV10": -4.8, "PBEsol": -4.8, "LDA": -5.0}, "d33f_pm_per_V": {"r²SCAN+rVV10": -3.69, "PBEsol": -0.82, "LDA": 1.39}, "e31f_C_per_m2": {"r²SCAN+rVV10": -0.29, "PBEsol": -0.43, "LDA": -0.58}, "thickness_coupling_kt2_percent": {"r²SCAN+rVV10": 2.0, "PBEsol": 0.1, "LDA": 0.4}, "C33_GPa": {"r²SCAN+rVV10": 214, "PBEsol": 225, "LDA": 262}, "C11_GPa": {"r²SCAN+rVV10": 251, "PBEsol": 237, "LDA": 254}, "C12_GPa": {"r²SCAN+rVV10": 112, "PBEsol": 105, "LDA": 115}, "C13_GPa": {"r²SCAN+rVV10": 79, "PBEsol": 79, "LDA": 89}, "C44_GPa": {"r²SCAN+rVV10": 66, "PBEsol": 63, "LDA": 66}, "sound_speed_along_c_km_per_s": {"r²SCAN+rVV10": 6.16, "PBEsol": 6.27, "LDA": 6.67}, "gap_eV": {"r²SCAN+rVV10": 0.98, "PBEsol": 0.63, "LDA": 0.79}, "lattice_constants_A": {"r²SCAN+rVV10": [3.297, 5.337], "PBEsol": [3.301, 5.341], "LDA": [3.27, 5.289]}, "no_value": {"r²SCAN": "It had 1 of its 24 columns turn over. It ended with a mean buckling of 0.64 Å, 0 columns flat, and its atoms 0.23 Å rms sideways from their sites.", "HSE06": "It had 1 of its 24 columns turn over. It ended with a mean buckling of 0.63 Å, 0 columns flat, and its atoms 0.23 Å rms sideways from their sites."}, "what_explains_them_in_r²SCAN+rVV10": {"c_over_a": 1.619, "mean_u": 0.3793, "least_and_most_buckling_of_a_column_A": [0.19, 0.8], "volume_per_cation_site_A3": 25.11, "density_g_per_cm3": 5.765, "by_element": {"Ga": {"coordination": 3.8, "bond_A": 1.955, "bader_charge_e": 1.63, "born_charge_11_33_e": [2.72, 2.79], "shift_against_N_pm_per_MV_per_cm": 1.44, "shift_against_N_pm_per_percent_of_strain": -1.82}, "Sr": {"coordination": 4.2, "bond_A": 2.41, "bader_charge_e": 1.45, "born_charge_11_33_e": [2.32, 2.37], "shift_against_N_pm_per_MV_per_cm": -0.08, "shift_against_N_pm_per_percent_of_strain": 3.0}, "Ge": {"coordination": 3.8, "bond_A": 1.884, "bader_charge_e": 2.01, "born_charge_11_33_e": [3.14, 3.21], "shift_against_N_pm_per_MV_per_cm": 0.95, "shift_against_N_pm_per_percent_of_strain": -0.96}, "N": {"coordination": 3.3, "bond_A": 1.944, "bader_charge_e": -1.67, "born_charge_11_33_e": [-2.72, -2.79]}}, "largest_shear_stress_that_the_held_shape_leaves_GPa": 1.3, "effective_polar_frequency_11_33_per_cm": [472, 360], "ions'_part_of_the_permittivity_33": {"linear": 10.16, "between fields of ±1 MV/cm": 24.81}, "with_the_ions_clamped": {"e33_C_per_m2": -0.79, "C33_GPa": 372}, "ions'_part_of_e33_C_per_m2": {"linear": 0.0, "between strains of ±0.5%": -2.13}}}}, "changes": {"from": "GaN, stress-free", "the wurtzite phase's static permittivity along c": {"r²SCAN+rVV10": 5.63, "PBEsol": 4.56, "LDA": 3.13, "methods_agree_on_the_sign": "yes"}, "the wurtzite phase's e33, in C/m²": {"r²SCAN+rVV10": -1.58, "PBEsol": -0.94, "LDA": -0.44, "methods_agree_on_the_sign": "yes"}, "the wurtzite phase's d33 with its plane clamped, in pm/V": {"r²SCAN+rVV10": -5.65, "PBEsol": -2.78, "LDA": -0.59, "methods_agree_on_the_sign": "yes"}, "the wurtzite phase's thickness coupling kt², in %": {"r²SCAN+rVV10": 0.4, "PBEsol": -1.4, "LDA": -1.3, "methods_agree_on_the_sign": "no"}, "the wurtzite phase's C33, in GPa": {"r²SCAN+rVV10": -190, "PBEsol": -157, "LDA": -147, "methods_agree_on_the_sign": "yes"}}, "r²SCAN+rVV10_structure_of_the_wurtzite_phase": {"cell_A": [[9.89, 0.0, 0.0], [0.0, 11.42, 0.0], [0.0, 0.0, 10.674]], "fractional_positions": {"Ga": "0.9938 0.0039 0.9971; 0.1754 0.2446 0.9995; 0.0033 0.1521 0.2460; 0.9984 0.9999 0.5001; 0.1616 0.2592 0.4992; 0.9959 0.1705 0.7468; 0.1610 0.4203 0.7292; 0.9860 0.6669 0.2549; 0.1607 0.9142 0.2513; 0.9967 0.5013 0.5060; 0.9953 0.6637 0.7441; 0.1494 0.9056 0.7486; 0.3348 0.1577 0.2517; 0.5032 0.4206 0.2528; 0.5034 0.2577 0.4907; 0.3289 0.5028 0.0235; 0.5024 0.7280 0.0024; 0.5137 0.9155 0.2617; 0.5204 0.7506 0.4985; 0.5182 0.8994 0.7495; 0.8412 0.2577 0.9911; 0.6730 0.1657 0.2575; 0.6722 0.0023 0.5031; 0.8377 0.2466 0.4976; 0.6694 0.1758 0.7362; 0.8407 0.4154 0.7430; 0.6714 0.4955 0.0077; 0.8296 0.9174 0.2655; 0.6732 0.4992 0.4986; 0.8325 0.7549 0.5109; 0.6773 0.6609 0.7425; 0.8383 0.9315 0.7432", "Sr": "0.1593 0.3964 0.2417; 0.3278 0.9829 0.9921; 0.3347 0.9983 0.4959; 0.3290 0.1564 0.7386; 0.5115 0.4202 0.7686; 0.3349 0.6953 0.7591; 0.6456 0.0282 0.9934; 0.8215 0.7660 0.9804", "Ge": "0.0019 0.4970 0.9963; 0.1587 0.7367 0.0080; 0.1456 0.7485 0.4946; 0.5028 0.2673 0.0146; 0.3364 0.6672 0.2540; 0.3254 0.4992 0.5026; 0.8328 0.4168 0.2477; 0.6726 0.6662 0.2609", "N": "0.9924 0.9889 0.1866; 0.1683 0.1995 0.1714; 0.0022 0.1652 0.4313; 0.1625 0.4283 0.4579; 0.0076 0.0092 0.6816; 0.1349 0.2649 0.6769; 0.0092 0.1719 0.9338; 0.1648 0.4166 0.9621; 0.9654 0.5133 0.1730; 0.1629 0.7412 0.1926; 0.9931 0.6618 0.4388; 0.1336 0.8943 0.4270; 0.9969 0.5033 0.6895; 0.1273 0.7562 0.6625; 0.0263 0.6443 0.9314; 0.1227 0.8796 0.9360; 0.3394 0.9862 0.2287; 0.5087 0.2499 0.1959; 0.3296 0.2053 0.4257; 0.4976 0.4317 0.4392; 0.3319 0.9461 0.7236; 0.5211 0.2425 0.6602; 0.3555 0.1947 0.9548; 0.4959 0.4245 0.9991; 0.3506 0.5157 0.2064; 0.5081 0.7405 0.2008; 0.3217 0.6694 0.4369; 0.5355 0.9015 0.4357; 0.3161 0.5008 0.6711; 0.5417 0.7501 0.6682; 0.3220 0.6643 0.9851; 0.5210 0.8694 0.9256; 0.6735 0.0026 0.2137; 0.8385 0.2590 0.1848; 0.6734 0.1705 0.4364; 0.8393 0.4140 0.4262; 0.6686 0.0062 0.6883; 0.8369 0.2526 0.6828; 0.6620 0.2298 0.9209; 0.8457 0.4233 0.9366; 0.6757 0.5033 0.2007; 0.8224 0.7514 0.2134; 0.6762 0.6602 0.4347; 0.8363 0.9177 0.4507; 0.7045 0.5097 0.6704; 0.8375 0.7565 0.6996; 0.6365 0.6327 0.9205; 0.8414 0.9602 0.9137"}}, "notes_on_the_results": {"doubts": ["The wurtzite phase's ions don't respond linearly to fields of ±1 MV/cm in r²SCAN+rVV10, so its linear values may hold only for much smaller ones.", "The wurtzite phase's ions don't respond linearly to strains of ±0.5% in r²SCAN+rVV10, so its linear values may hold only for much smaller ones.", "The methods disagree widely on the wurtzite phase's d33 with its plane clamped, in pm/V: from -3.69 to 1.39."]}, "run_times": ["one phase's search with PET-MAD, and its r²SCAN+rVV10 relaxations in our DFT code, 2 runs (96 atoms): 196 to 295 s each on 8 vCPUs (AMD EPYC).", "r²SCAN+rVV10 relaxations and responses to fields and strains, for 1 phase, in our DFT code (96 atoms): 5,068 s on 16 vCPUs (AMD EPYC).", "the phases relaxed again in r²SCAN, in our DFT code, with steps from PET-MAD (96 atoms): 185 s on 8 vCPUs (Intel Xeon).", "the phases relaxed again in PBEsol, in our DFT code, with steps from PET-MAD (96 atoms): 70 s on 8 vCPUs (Intel Xeon).", "PBEsol relaxations and responses to fields and strains, for 1 phase, in our DFT code (96 atoms): 3,237 s on 16 vCPUs (AMD EPYC).", "the phases relaxed again in LDA, in our DFT code, with steps from PET-MAD (96 atoms): 54 s on 8 vCPUs (AMD EPYC).", "LDA relaxations and responses to fields and strains, for 1 phase, in our DFT code (96 atoms): 3,701 s on 16 vCPUs (Intel Xeon).", "HSE06 relaxations and responses to fields and strains, for 1 phase, in our DFT code (96 atoms): 12,993 s on 16 vCPUs (AMD EPYC)."]}